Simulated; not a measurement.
{"formula": "Ba2ThBe2As4", "space_group": "C2/m", "property": "spin–orbit splittings at the band edges", "method": {"name": "r²SCAN with spin–orbit coupling", "program": "dft", "known_error": "In our tests on 11 semiconductors with no atom heavier than tellurium, r²SCAN's split-off energies were typically 5% under the measured ones (in Carrier and Wei, arXiv:cond-mat/0403409), while its gaps are usually too narrow, and its spin splittings have had only one test against measurement (Sakano et al., arXiv:1205.3005)."}, "notes": ["The bands, and so the gap, were made self-consistent with spin–orbit coupling, with no atom moved.", "The crystal has an inversion, which with time reversal keeps every level twofold, so no band's spins are split.", "Coordinates of k are in the reciprocal axes of the conventional cell."], "caution": "The crystal's structure or ground state is in some doubt; see the notes after the results.", "values": {"r²SCAN_gap_without_the_coupling_eV": 0.47, "r²SCAN_gap_with_the_coupling_eV": 0.46, "valence_top_at": "near k = (0.98, 0.19, 0)", "conduction_bottom_at": "zone-boundary point k = (1, 0, 0)", "valence_spin_splitting_meV": 0, "valence_spin_splitting_coefficient_α_eV_Å": 0, "conduction_spin_splitting_meV": 0, "conduction_spin_splitting_coefficient_α_eV_Å": 0}, "structure": {"cell": {"a": 15.36, "b": 4.127, "c": 7.686, "beta": 111.01}, "sites": [["Ba", "4i", 0.1361, 0, 0.5738], ["Th", "2a", 0, 0, 0], ["Be", "4i", 0.3251, 0, 0.0229], ["As", "4i", 0.2066, 0, 0.1578], ["As", "4i", 0.475, 0, 0.2477]], "relaxed_in": "r²SCAN+rVV10", "starting_structure": "a calculated one from the Alexandria database"}, "ground_state": {"method": "r²SCAN+rVV10", "program": "dft", "energy_above_hull_meV_per_atom": 50, "magnetic_order": "none"}, "notes_on_the_results": {"notes": ["Without the coupling, neither edge is a threefold level that lies clear of the other bands, so no split-off energy is given.", "The remaining notes are on the crystal's structure and ground state.", "In r²SCAN+rVV10, a gap as narrow as this crystal's is often half the real one, or less."]}, "run_times": {"this_property": ["r²SCAN single point, 2 runs (9 atoms): 15 s (48 k-points) and 25 s (200 k-points) on 4 vCPUs (Intel Xeon).", "r²SCAN single point with band energies (9 atoms, 108 k-points, bands at 178 k-points): 15 s on 16 vCPUs (Intel Xeon).", "r²SCAN single point with band energies, 2 runs (9 atoms, 108 k-points): 20 s (bands at 26 k-points) and 24 s (bands at 40 k-points) on 4 vCPUs (Intel Xeon).", "r²SCAN+SOC single point with band energies (9 atoms, 80 k-points, with a search for the band edges over many further k-points): 33 s on 16 vCPUs (Intel Xeon).", "Together these used 18 vCPU-minutes."]}}